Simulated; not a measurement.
{"series": "Ions by the loss of X from CrX3, in the gas", "what_changes": "the ligand X", "about": "These values are gathered from the members' own records, and the series may have further members that aren't given here. A pair of members is compared in the methods that have both. The methods disagree on it if two put it in opposite orders, each by more than any stated margin, and it's otherwise too close to tell if one is within that margin. Signs are counted likewise. A percentage is null where the mean size is within the margin. Agreement between methods doesn't show that they're right.", "quantities": [{"quantity": "the threshold at 0 K of dissociative attachment, with the electron on what is lost, in eV", "methods_and_checks": ["A threshold is the least energy that an electron has to bring for the parts at rest, with no barrier or resonance calculated, and a negative one means that the step gives out energy. Single points in PySCF, in a triple-zeta basis with diffuse functions (quadruple zeta for CCSD(T)), on ωB97X-D3(BJ) structures, with a shared spin–orbit shift and, unless the value is vertical, zero-point energy. A member may never have been made. Each ion has the lowest form that any start reached. Other isomers weren't searched for, and may lie lower. Thresholds of attachment aren't checked against measurements."], "members": [{"member": "e⁻ + CrF3 → CrF2 + F⁻ (X = F)", "ωB97M-V": 1.24, "PBE0-D3(BJ)": 1.34, "r²SCAN-D4": 1.57, "B2GP-PLYP-D3(BJ)": 1.18, "CCSD(T)": 1.35}, {"member": "e⁻ + CrCl3 → CrCl2 + Cl⁻ (X = Cl)", "ωB97M-V": -0.76, "PBE0-D3(BJ)": -0.57, "r²SCAN-D4": -0.28, "B2GP-PLYP-D3(BJ)": -0.64, "CCSD(T)": -0.59}, {"member": "e⁻ + CrBr3 → CrBr2 + Br⁻ (X = Br)", "ωB97M-V": -1.17, "PBE0-D3(BJ)": -0.95, "r²SCAN-D4": -0.65, "B2GP-PLYP-D3(BJ)": -0.92, "CCSD(T)": -0.99}, {"member": "e⁻ + CrI3 → CrI2 + I⁻ (X = I)", "note": "CCSD(T) is unsure, since its triples move it by 0.61 eV for this value. In the reference determinant of B2GP-PLYP-D3(BJ), CrI3 is a mixture of spins (⟨S²⟩ is 4.07, against 3.75 for a pure quartet), which makes B2GP-PLYP-D3(BJ) less sure.", "ωB97M-V": -1.65, "PBE0-D3(BJ)": -1.35, "r²SCAN-D4": -1.1, "B2GP-PLYP-D3(BJ)": -1.13, "CCSD(T)": -1.38}, {"member": "e⁻ + Cr(OAc)3 → Cr(OAc)2 + OAc⁻ (X = OAc, acetato)", "ωB97M-V": 0.39, "PBE0-D3(BJ)": 0.34, "r²SCAN-D4": 0.83, "B2GP-PLYP-D3(BJ)": 0.29}, {"member": "e⁻ + Cr(acac)3 → Cr(acac)2 + acac⁻ (X = acac, acetylacetonato)", "ωB97M-V": 0.54, "PBE0-D3(BJ)": 0.51, "r²SCAN-D4": 0.9, "B2GP-PLYP-D3(BJ)": 0.57}], "agreement": {"margin": 0.05, "all methods": {"on_each_member's_sign": {"agree": 6, "disagree": 0}, "on_each_pair's_order": {"agree": 15, "disagree": 0}}, "PBE0-D3(BJ) against ωB97M-V": {"on_each_member's_sign": {"agree": 6, "disagree": 0}, "on_each_pair's_order": {"agree": 15, "disagree": 0}, "mean_difference": 0.122, "mean_absolute_difference_as_percent_of_the_mean_size": 15.5, "mean_absolute_difference_in_changes_between_members_as_percent_of_their_mean_size": 12.5}, "r²SCAN-D4 against ωB97M-V": {"on_each_member's_sign": {"agree": 6, "disagree": 0}, "on_each_pair's_order": {"agree": 15, "disagree": 0}, "mean_difference": 0.447, "mean_absolute_difference_as_percent_of_the_mean_size": 46.6, "mean_absolute_difference_in_changes_between_members_as_percent_of_their_mean_size": 7.8}, "B2GP-PLYP-D3(BJ) against ωB97M-V": {"on_each_member's_sign": {"agree": 6, "disagree": 0}, "on_each_pair's_order": {"agree": 15, "disagree": 0}, "mean_difference": 0.127, "mean_absolute_difference_as_percent_of_the_mean_size": 18.8, "mean_absolute_difference_in_changes_between_members_as_percent_of_their_mean_size": 19.9}, "CCSD(T) against ωB97M-V": {"on_each_member's_sign": {"agree": 4, "disagree": 0}, "on_each_pair's_order": {"agree": 6, "disagree": 0}, "mean_difference": 0.183, "mean_absolute_difference_as_percent_of_the_mean_size": 15.1, "mean_absolute_difference_in_changes_between_members_as_percent_of_their_mean_size": 5.4}}}, {"quantity": "the threshold at 0 K of dissociative ionisation, in eV", "methods_and_checks": ["A threshold is the least energy that an electron has to bring for the parts at rest, with no barrier or resonance calculated, and a negative one means that the step gives out energy. Single points in PySCF, in a triple-zeta basis with diffuse functions (quadruple zeta for CCSD(T)), on ωB97X-D3(BJ) structures, with a shared spin–orbit shift and, unless the value is vertical, zero-point energy. A member may never have been made. Each ion has the lowest form that any start reached. Other isomers weren't searched for, and may lie lower. The check that follows covers only the members that are marked as within it. On 16 measured thresholds of dissociative ionisation (of halomethanes, three hydrides and three carbonyls), ωB97M-V is off by a mean of 0.25 eV (2.1%), which passes the limit of 3% that was set beforehand, as do its trends."], "members": [{"member": "e⁻ + CrF3 → CrF2⁺ + F + 2 e⁻ (X = F)", "ωB97M-V": 14.32, "PBE0-D3(BJ)": 14.31, "r²SCAN-D4": 14.49, "B2GP-PLYP-D3(BJ)": 14.35, "CCSD(T)": 14.52}, {"member": "e⁻ + CrCl3 → CrCl2⁺ + Cl + 2 e⁻ (X = Cl)", "ωB97M-V": 12.64, "PBE0-D3(BJ)": 12.62, "r²SCAN-D4": 12.62, "B2GP-PLYP-D3(BJ)": 12.52, "CCSD(T)": 12.58}, {"member": "e⁻ + CrBr3 → CrBr2⁺ + Br + 2 e⁻ (X = Br)", "note": "In the reference determinant of B2GP-PLYP-D3(BJ), CrBr2⁺ is a mixture of spins (⟨S²⟩ is 4.09, against 3.75 for a pure quartet), which makes B2GP-PLYP-D3(BJ) less sure.", "ωB97M-V": 11.63, "PBE0-D3(BJ)": 11.66, "r²SCAN-D4": 11.69, "B2GP-PLYP-D3(BJ)": 11.58, "CCSD(T)": 11.64}, {"member": "e⁻ + CrI3 → CrI2⁺ (rearranged) + I + 2 e⁻ (X = I)", "note": "CrI2⁺ has 1 new I–I contact at a bonding distance (3.01 Å). So this value isn't comparable with an intact ion's. ωB97M-V is 0.40 eV from CCSD(T) for this value, so the main value is unsure. CCSD(T) is unsure, since its triples move it by 0.63 eV for this value. Its own record has more doubts.", "ωB97M-V": 10.22, "PBE0-D3(BJ)": 10.45, "r²SCAN-D4": 10.8, "B2GP-PLYP-D3(BJ)": 10.69, "CCSD(T)": 10.62}, {"member": "e⁻ + Cr(acac)3 → Cr(acac)2⁺ + acac + 2 e⁻ (X = acac, acetylacetonato)", "ωB97M-V": 9.84, "PBE0-D3(BJ)": 9.62, "r²SCAN-D4": 9.77, "B2GP-PLYP-D3(BJ)": 9.96}], "agreement": {"margin": 0.05, "all methods": {"on_each_member's_sign": {"agree": 5, "disagree": 0}, "on_each_pair's_order": {"agree": 10, "disagree": 0}}, "PBE0-D3(BJ) against ωB97M-V": {"on_each_member's_sign": {"agree": 5, "disagree": 0}, "on_each_pair's_order": {"agree": 10, "disagree": 0}, "mean_difference": 0.002, "mean_absolute_difference_as_percent_of_the_mean_size": 0.9, "mean_absolute_difference_in_changes_between_members_as_percent_of_their_mean_size": 8.3}, "r²SCAN-D4 against ωB97M-V": {"on_each_member's_sign": {"agree": 5, "disagree": 0}, "on_each_pair's_order": {"agree": 10, "disagree": 0}, "mean_difference": 0.144, "mean_absolute_difference_as_percent_of_the_mean_size": 1.5, "mean_absolute_difference_in_changes_between_members_as_percent_of_their_mean_size": 13.1}, "B2GP-PLYP-D3(BJ) against ωB97M-V": {"on_each_member's_sign": {"agree": 5, "disagree": 0}, "on_each_pair's_order": {"agree": 10, "disagree": 0}, "mean_difference": 0.09, "mean_absolute_difference_as_percent_of_the_mean_size": 1.3, "mean_absolute_difference_in_changes_between_members_as_percent_of_their_mean_size": 11.9}, "CCSD(T) against ωB97M-V": {"on_each_member's_sign": {"agree": 4, "disagree": 0}, "on_each_pair's_order": {"agree": 6, "disagree": 0}, "mean_difference": 0.137, "mean_absolute_difference_as_percent_of_the_mean_size": 1.4, "mean_absolute_difference_in_changes_between_members_as_percent_of_their_mean_size": 11.8}}}, {"quantity": "the threshold at 0 K of dissociative attachment, with the electron on what remains, in eV", "methods_and_checks": ["A threshold is the least energy that an electron has to bring for the parts at rest, with no barrier or resonance calculated, and a negative one means that the step gives out energy. Single points in PySCF, in a triple-zeta basis with diffuse functions (quadruple zeta for CCSD(T)), on ωB97X-D3(BJ) structures, with a shared spin–orbit shift and, unless the value is vertical, zero-point energy. A member may never have been made. Each ion has the lowest form that any start reached. Other isomers weren't searched for, and may lie lower. Thresholds of attachment aren't checked against measurements."], "members": [{"member": "e⁻ + CrF3 → CrF2⁻ + F (X = F)", "ωB97M-V": 3.04, "PBE0-D3(BJ)": 2.91, "r²SCAN-D4": 3.26, "B2GP-PLYP-D3(BJ)": 2.91, "CCSD(T)": 3.12}, {"member": "e⁻ + CrCl3 → CrCl2⁻ + Cl (X = Cl)", "ωB97M-V": 0.29, "PBE0-D3(BJ)": 0.37, "r²SCAN-D4": 0.74, "B2GP-PLYP-D3(BJ)": 0.27, "CCSD(T)": 0.44}, {"member": "e⁻ + CrBr3 → CrBr2⁻ + Br (X = Br)", "note": "CCSD(T) is unsure, since its triples move it by 0.66 eV for this value.", "ωB97M-V": -0.69, "PBE0-D3(BJ)": -0.45, "r²SCAN-D4": -0.04, "B2GP-PLYP-D3(BJ)": -0.49, "CCSD(T)": -0.44}, {"member": "e⁻ + CrI3 → CrI2⁻ + I (X = I)", "note": "ωB97M-V is 0.36 eV from CCSD(T) for this value, so the main value is unsure. CCSD(T) is unsure, since its triples move it by 0.70 eV for this value. Its own record has more doubts.", "ωB97M-V": -1.76, "PBE0-D3(BJ)": -1.37, "r²SCAN-D4": -1.0, "B2GP-PLYP-D3(BJ)": -1.26, "CCSD(T)": -1.4}, {"member": "e⁻ + Cr(acac)3 → Cr(acac)2⁻ + acac (X = acac, acetylacetonato)", "note": "In ωB97M-V, Cr(acac)2⁻ is a mixture of spins (⟨S²⟩ is 4.66, against 3.75 for a pure quartet), and no energy is corrected for that.", "ωB97M-V": 3.16, "PBE0-D3(BJ)": 2.94, "r²SCAN-D4": 3.13, "B2GP-PLYP-D3(BJ)": 3.38}], "agreement": {"margin": 0.05, "all methods": {"on_each_member's_sign": {"agree": 4, "disagree": 0, "too_close_to_tell": 1}, "on_each_pair's_order": {"agree": 9, "disagree": 1}}, "PBE0-D3(BJ) against ωB97M-V": {"on_each_member's_sign": {"agree": 5, "disagree": 0}, "on_each_pair's_order": {"agree": 9, "disagree": 0, "too_close_to_tell": 1}, "mean_difference": 0.072, "mean_absolute_difference_as_percent_of_the_mean_size": 11.9, "mean_absolute_difference_in_changes_between_members_as_percent_of_their_mean_size": 11.7}, "r²SCAN-D4 against ωB97M-V": {"on_each_member's_sign": {"agree": 4, "disagree": 0, "too_close_to_tell": 1}, "on_each_pair's_order": {"agree": 9, "disagree": 1}, "mean_difference": 0.41, "mean_absolute_difference_as_percent_of_the_mean_size": 23.6, "mean_absolute_difference_in_changes_between_members_as_percent_of_their_mean_size": 14.8}, "B2GP-PLYP-D3(BJ) against ωB97M-V": {"on_each_member's_sign": {"agree": 5, "disagree": 0}, "on_each_pair's_order": {"agree": 10, "disagree": 0}, "mean_difference": 0.154, "mean_absolute_difference_as_percent_of_the_mean_size": 12.0, "mean_absolute_difference_in_changes_between_members_as_percent_of_their_mean_size": 11.1}, "CCSD(T) against ωB97M-V": {"on_each_member's_sign": {"agree": 4, "disagree": 0}, "on_each_pair's_order": {"agree": 6, "disagree": 0}, "mean_difference": 0.21, "mean_absolute_difference_as_percent_of_the_mean_size": 14.5, "mean_absolute_difference_in_changes_between_members_as_percent_of_their_mean_size": 6.1}}}]}